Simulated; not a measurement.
{"material": "amorphous SiO₂/largely crystalline HfO₂ with an oxide layer of 50% Ag and 50% Tl", "family": "dipole layers between amorphous silica and largely crystalline hafnia", "design": {"dopant": "Ag", "codopant": "Tl", "share": 50}, "added_cations_1e14_per_cm2": {"Ag": 3.63, "Tl": 3.63}, "method": "Learned potentials made this structure. NEP89 quenched the two films, and PET-MAD relaxed them, and then, with every mass set to 25 u, melted the middle of the stack at 5000 K, held it at 3200 K for 4.5 ps, cooled it to 1400 K in 9 ps and then to 100 K, and relaxed it. r²SCAN at 500 eV (PAW, Γ point, dipole correction) then relaxed it for up to 12 steps, towards 0.12 eV/Å. Atoms tagged 0 stayed where the potentials put them, and those tagged 2 moved as one body. The undoped stacks' and crystalline oxides' values were calculated beforehand in the DFT code, with the same PAW files. A threshold shift is the vacuum step of a blank, which is the same stack with a layer of HfO₂, less this stack's.", "check_against_measurements": "This method missed its check: for six elements, differences between mean shifts were 0.32 V off, where 0.25 was allowed and predicting no change gives 0.44. That supports a large change's direction, and not its size. The other quantities are unchecked. No measured shift was compared for Ag. No measured shift was compared for Tl.", "limits": "There is no silicon channel, gate metal or fixed charge, and the layer was put at the interface by hand. The potentials have no explicit long-range electrostatics. PET-MAD's energies favour large dipoles more than r²SCAN's do, so it probably exaggerates differences between layers. The slab's free faces can set its gap. The melt's height is fixed by an assumed volume for each oxide, which the added thickness mostly repeats.", "note": "This is one small glass. Its step scatters from glass to glass by 0.6 to 1.2 V, depending on the layer, so only the mean of many is a prediction. A state's shares are as the DFT code divides it among the atoms, and another division would give other shares.", "zero_of_the_shifts": "The blank only adds HfO₂ to HfO₂, which should shift nothing, yet its vacuum step lies 0.26 ± 0.05 V from that of the stack with no layer, for an unknown cause. So the zero of these shifts is unsure by about that much, and those from the blank were mostly more negative than the measured ones.", "threshold_shift_of_all_cells_V": {"mean": -0.949, "standard_error": 0.081, "cells": 123, "mean_from_the_stack_with_no_layer": -0.672}, "r2SCAN": {"vacuum_step_hafnia_less_silica_eV": 0.867, "slab_gap_eV": 2.346, "highest_filled_state_shares": {"O": 0.56, "Si": 0.0, "Hf": 0.04, "Ag": 0.36, "Tl": 0.04}, "lowest_empty_state_shares": {"O": 0.38, "Si": 0.04, "Hf": 0.04, "Ag": 0.39, "Tl": 0.15}, "threshold_shift_V": -2.511, "largest_force_left_eV_per_angstrom": 0.063, "dopants": {"Ag": {"effective_coordination_number": 2.39, "oxygen_bond_angstrom": 2.193, "share_of_its_oxygens_on_Si": 0.25, "share_of_its_oxygens_on_Hf": 0.75}, "Tl": {"effective_coordination_number": 3.6, "oxygen_bond_angstrom": 2.598, "share_of_its_oxygens_on_Si": 0.4, "share_of_its_oxygens_on_Hf": 0.6}}, "Si_O_Si_bridges": 47, "oxygens_on_one_Si": 2, "O_O_bonds": 0}, "structure_from_the_learned_potentials": {"cell_angstrom": [10.5, 10.5, 29.0], "elements": "O Si Si O O Si Si O O Si O O Si O O O O O Si O O O O O O O O O Si O O Si O O O Si Si O O O Si O O O Si O O Si O O Si Si Si O Si O O O O Si O O Si Si Si O Si Si O O O O O O Hf O Hf Hf O O O O Hf Hf O Hf O O O O O O Hf Hf O O Hf Hf O O Hf O O Hf Hf O O O O Hf Hf O O Hf O O Hf O O O O O Hf O O Hf O Hf O Hf O O O O Hf O O O Hf O O O O Hf Ag Tl Tl Ag Ag O O Tl O Tl Ag O", "tags": "011101000001011010001111010101010000000011110111101000111001010111011001112211222121221112221211221122122221111211211122121212111222221211221121111111111111", "positions_angstrom": [[0.079, 10.281, 7.736], [7.548, 2.866, 11.614], [6.952, 5.61, 10.805], [1.235, 3.549, 9.872], [1.404, 2.57, 7.533], [6.489, 3.258, 9.105], [5.028, 10.358, 7.101], [2.867, 2.865, 5.422], [10.083, 4.404, 7.756], [9.795, 4.608, 6.145], [2.537, 8.238, 8.505], [7.644, 2.582, 10.02], [1.362, 2.436, 5.911], [8.836, 8.431, 11.918], [4.593, 0.438, 11.089], [9.0, 10.304, 5.577], [7.766, 6.888, 10.258], [5.268, 10.115, 8.68], [1.043, 3.939, 8.332], [8.203, 4.44, 5.793], [8.663, 9.16, 9.252], [5.647, 6.202, 11.584], [3.307, 2.819, 11.523], [0.722, 9.074, 10.128], [4.459, 1.349, 6.797], [0.816, 2.166, 11.985], [0.972, 0.906, 5.521], [4.439, 8.283, 10.402], [0.024, 10.211, 6.099], [0.706, 7.449, 12.659], [4.045, 9.175, 6.568], [4.718, 2.078, 11.111], [6.815, 3.069, 7.577], [0.403, 8.743, 5.578], [2.076, 5.134, 7.938], [9.358, 0.05, 8.789], [3.682, 5.298, 8.159], [0.218, 3.483, 5.384], [10.279, 6.094, 5.695], [7.656, 1.917, 5.458], [4.285, 6.738, 10.882], [9.717, 8.606, 14.407], [7.699, 4.506, 11.778], [1.451, 4.782, 12.141], [0.621, 7.326, 6.318], [3.899, 5.635, 9.742], [6.004, 2.476, 12.072], [5.243, 9.681, 10.243], [6.698, 9.367, 10.851], [2.228, 7.192, 6.107], [10.09, 8.737, 12.866], [4.264, 2.882, 6.268], [7.805, 0.562, 6.322], [8.265, 0.832, 7.868], [10.055, 1.164, 11.707], [5.102, 2.562, 9.612], [6.483, 4.835, 9.462], [6.435, 10.212, 6.318], [4.238, 3.925, 7.526], [1.528, 6.374, 11.71], [4.31, 6.599, 7.406], [1.116, 6.508, 10.164], [3.308, 7.849, 7.116], [1.746, 3.351, 11.392], [1.076, 7.855, 9.203], [9.836, 0.923, 10.094], [7.058, 3.302, 6.006], [8.016, 8.463, 10.548], [3.092, 6.751, 11.973], [5.545, 3.432, 5.389], [0.199, 7.421, 7.902], [8.716, 1.956, 12.281], [3.471, 7.132, 16.037], [6.968, 0.193, 19.315], [4.214, 3.803, 22.09], [0.332, 3.805, 23.564], [5.802, 8.975, 19.391], [3.15, 7.27, 18.131], [5.629, 5.558, 21.607], [3.099, 5.552, 21.802], [2.774, 0.301, 23.613], [3.244, 0.602, 16.086], [6.877, 2.052, 23.191], [0.632, 5.586, 19.482], [8.351, 5.553, 21.802], [6.878, 9.051, 23.191], [4.478, 3.827, 19.976], [1.8, 9.038, 17.746], [7.226, 2.285, 17.887], [8.023, 7.301, 23.614], [5.582, 3.806, 23.562], [5.626, 2.055, 21.605], [3.167, 3.83, 18.415], [1.628, 9.05, 23.192], [7.0, 3.816, 19.85], [9.732, 3.808, 19.973], [1.628, 5.551, 23.193], [4.215, 7.303, 22.092], [6.88, 8.379, 17.64], [9.702, 5.571, 18.024], [1.628, 2.052, 23.19], [0.332, 0.305, 23.564], [9.494, 9.046, 18.046], [9.465, 3.802, 22.09], [9.464, 7.304, 22.091], [0.332, 7.307, 23.567], [0.377, 2.056, 21.607], [9.746, 2.177, 17.947], [9.752, 0.365, 19.912], [8.386, 7.234, 18.414], [5.835, 5.54, 19.504], [3.1, 9.052, 21.802], [4.514, 5.47, 17.943], [8.434, 3.863, 18.429], [8.024, 0.301, 23.613], [1.97, 2.216, 17.88], [8.489, 0.512, 17.989], [1.75, 0.313, 19.576], [2.773, 7.299, 23.615], [3.1, 2.054, 21.801], [7.022, 7.264, 19.886], [8.35, 9.053, 21.802], [3.223, 0.391, 18.114], [2.774, 3.802, 23.616], [1.717, 7.349, 19.625], [9.464, 0.303, 22.089], [4.517, 0.338, 19.92], [5.868, 2.017, 19.475], [7.997, 0.321, 16.145], [4.213, 0.303, 22.09], [5.582, 0.307, 23.563], [0.379, 5.557, 21.608], [8.35, 2.054, 21.801], [5.581, 7.306, 23.566], [0.536, 9.104, 19.447], [0.378, 9.056, 21.606], [1.747, 3.815, 19.844], [4.316, 9.083, 18.046], [6.879, 5.551, 23.192], [5.629, 9.056, 21.608], [4.454, 7.246, 19.859], [4.488, 2.141, 18.022], [8.024, 3.801, 23.615], [0.611, 2.052, 19.482], [0.537, 9.0, 16.015], [2.149, 0.356, 9.424], [5.731, 6.318, 15.739], [7.826, 8.671, 15.624], [3.559, 9.171, 15.49], [7.229, 5.505, 17.924], [9.737, 7.312, 19.976], [1.196, 1.649, 15.454], [2.003, 5.473, 17.925], [6.085, 1.678, 15.567], [1.963, 7.12, 14.557], [10.454, 10.319, 12.526]]}, "structure_after_r2SCAN": {"cell_angstrom": [10.5, 10.5, 29.0], "elements": "O Si Si O O Si Si O O Si O O Si O O O O O Si O O O O O O O O O Si O O Si O O O Si Si O O O Si O O O Si O O Si O O Si Si Si O Si O O O O Si O O Si Si Si O Si Si O O O O O O Hf O Hf Hf O O O O Hf Hf O Hf O O O O O O Hf Hf O O Hf Hf O O Hf O O Hf Hf O O O O Hf Hf O O Hf O O Hf O O O O O Hf O O Hf O Hf O Hf O O O O Hf O O O Hf O O O O Hf Ag Tl Tl Ag Ag O O Tl O Tl Ag O", "tags": "011101000001011010001111010101010000000011110111101000111001010111011001112211222121221112221211221122122221111211211122121212111222221211221121111111111111", "positions_angstrom": [[0.079, 10.281, 7.736], [7.521, 2.855, 11.616], [6.97, 5.608, 10.8], [1.23, 3.576, 9.87], [1.404, 2.57, 7.533], [6.471, 3.259, 9.108], [5.028, 10.358, 7.101], [2.867, 2.865, 5.422], [10.083, 4.404, 7.756], [9.795, 4.608, 6.145], [2.537, 8.238, 8.505], [7.607, 2.559, 10.019], [1.362, 2.436, 5.911], [8.851, 8.45, 11.952], [4.59, 0.435, 11.075], [9.0, 10.304, 5.577], [7.799, 6.888, 10.278], [5.268, 10.115, 8.68], [1.043, 3.939, 8.332], [8.203, 4.44, 5.793], [8.66, 9.168, 9.267], [5.658, 6.19, 11.563], [3.277, 2.81, 11.506], [0.701, 9.1, 10.088], [4.459, 1.349, 6.797], [0.764, 2.228, 11.964], [0.972, 0.906, 5.521], [4.464, 8.272, 10.369], [0.024, 10.211, 6.099], [0.728, 7.51, 12.665], [4.045, 9.175, 6.568], [4.693, 2.081, 11.107], [6.815, 3.069, 7.577], [0.403, 8.743, 5.578], [2.076, 5.134, 7.938], [9.358, 0.05, 8.789], [3.682, 5.298, 8.159], [0.218, 3.483, 5.384], [10.279, 6.094, 5.695], [7.656, 1.917, 5.458], [4.297, 6.737, 10.879], [9.829, 8.766, 14.439], [7.709, 4.492, 11.756], [1.46, 4.82, 12.142], [0.621, 7.326, 6.318], [3.899, 5.631, 9.736], [5.971, 2.488, 12.06], [5.257, 9.678, 10.248], [6.71, 9.368, 10.856], [2.228, 7.192, 6.107], [10.122, 8.796, 12.883], [4.264, 2.882, 6.268], [7.805, 0.562, 6.322], [8.265, 0.832, 7.868], [10.039, 1.195, 11.689], [5.075, 2.577, 9.604], [6.505, 4.841, 9.443], [6.435, 10.212, 6.318], [4.238, 3.925, 7.526], [1.54, 6.42, 11.747], [4.31, 6.599, 7.406], [1.127, 6.54, 10.189], [3.308, 7.849, 7.116], [1.729, 3.388, 11.4], [1.077, 7.859, 9.206], [9.841, 0.96, 10.064], [7.058, 3.302, 6.006], [8.038, 8.466, 10.582], [3.11, 6.782, 11.966], [5.545, 3.432, 5.389], [0.199, 7.421, 7.902], [8.674, 1.924, 12.263], [3.588, 8.003, 15.949], [7.108, 1.118, 19.232], [4.369, 4.724, 21.997], [0.487, 4.727, 23.472], [5.947, 9.893, 19.31], [3.292, 8.186, 18.063], [5.785, 6.479, 21.514], [3.255, 6.474, 21.709], [2.929, 1.222, 23.52], [3.407, 1.497, 15.982], [7.033, 2.973, 23.098], [0.773, 6.499, 19.389], [8.506, 6.474, 21.71], [7.034, 9.972, 23.098], [4.631, 4.74, 19.871], [1.942, 9.963, 17.652], [7.361, 3.19, 17.78], [8.178, 8.222, 23.522], [5.738, 4.727, 23.47], [5.782, 2.977, 21.512], [3.312, 4.744, 18.322], [1.784, 9.971, 23.099], [7.159, 4.731, 19.75], [9.884, 4.72, 19.866], [1.784, 6.473, 23.1], [4.37, 8.224, 21.999], [7.041, 9.335, 17.6], [9.844, 6.485, 17.936], [1.784, 2.973, 23.098], [0.488, 1.226, 23.471], [9.657, 9.962, 17.937], [9.621, 4.724, 21.998], [9.62, 8.225, 21.998], [0.487, 8.228, 23.474], [0.533, 2.978, 21.514], [9.883, 3.073, 17.843], [9.896, 1.278, 19.801], [8.526, 8.152, 18.338], [5.984, 6.459, 19.419], [3.256, 9.973, 21.71], [4.658, 6.392, 17.852], [8.577, 4.774, 18.332], [8.179, 1.222, 23.52], [2.104, 3.12, 17.779], [8.619, 1.41, 17.899], [1.901, 1.229, 19.488], [2.928, 8.22, 23.522], [3.255, 2.975, 21.709], [7.172, 8.174, 19.812], [8.506, 9.974, 21.71], [3.373, 1.287, 18.046], [2.93, 4.723, 23.523], [1.866, 8.268, 19.532], [9.619, 1.224, 21.996], [4.659, 1.258, 19.813], [6.014, 2.94, 19.383], [8.136, 1.159, 16.043], [4.369, 1.224, 21.997], [5.737, 1.228, 23.47], [0.535, 6.478, 21.515], [8.506, 2.975, 21.708], [5.737, 8.227, 23.473], [0.682, 10.021, 19.358], [0.534, 9.977, 21.514], [1.902, 4.727, 19.744], [4.463, 9.992, 17.943], [7.034, 6.473, 23.099], [5.784, 9.977, 21.515], [4.604, 8.163, 19.761], [4.632, 3.047, 17.918], [8.18, 4.723, 23.522], [0.748, 2.966, 19.391], [0.605, 9.721, 15.935], [2.136, 0.38, 9.469], [5.89, 7.324, 15.727], [7.94, 9.516, 15.501], [3.55, 10.036, 15.358], [7.37, 6.432, 17.836], [9.889, 8.234, 19.876], [1.327, 2.468, 15.467], [2.14, 6.39, 17.834], [6.158, 2.527, 15.555], [1.993, 7.7, 14.635], [10.489, 10.348, 12.448]]}, "run_times": ["melt and quench of 2 cells with the learned potential PET-MAD, 64 runs (156 atoms): 1,989 to 6,281 s each on 4 vCPUs (AMD EPYC, Intel Xeon).", "r²SCAN relaxation, 124 runs (156 atoms): 122 to 889 s each on 16 vCPUs (AMD EPYC, Intel Xeon).", "HSE06 single point, 4 runs (156 atoms): 450 to 810 s each on 16 vCPUs (AMD EPYC, Intel Xeon)."]}